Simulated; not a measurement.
{"formula": "TlBi2FeO6", "space_group": "P2_1/c", "property": "relaxed structure and formation energy", "method": {"name": "r²SCAN+U (U = 2.5 eV on Fe)", "program": "dft", "known_error": "On oxides and halides with a U in our tests, it missed measured formation enthalpies by 0.03 eV per atom and volumes by 1% on average. Its competing phases and elements may have used any of our builds. Put on one zero, their energies agreed within 0.13 meV per atom in nine of ten, but about one magnetic run in fifty ended in another state."}, "notes": ["A learned potential took the relaxation's first steps, and DFT finished it. No distortion of lower symmetry was looked for, except any that an order of spins or orbitals brings, so the crystal may be unstable against one.", "The values with spin–orbit coupling rest on a further run, with no atom moved and the spins started along c. All the others leave it out. In our tests on four compounds of Pb, formation energies lay 0.12 eV per atom below measured enthalpies on average without the coupling, and 0.03 below with it.", "The hull is built from a list of measured and predicted phases of these elements, in the same method. Most of those were relaxed by a learned potential and then loosely by DFT, which in a few left the potential's cell as it was.", "The energies of the metals with a U, and of O₂, F₂ and Cl₂, each have a shift that is fitted to measured formation enthalpies.", "A label such as O1 counts that element's sites, in the structure's order.", "Our list of phases has no other structure of this formula, so none was compared.", "Its gap is called direct or indirect in the zone of the magnetic cell, which is twice as large as the crystal's primitive cell and folds its bands.", "In our tests on oxides, the gap in r²SCAN with a U missed measured ones by 0.5 eV on average, and was about as often too wide as too narrow.", "r²SCAN+U can choose the wrong magnetic order, or give one to a crystal that really has none."], "structure": {"cell": {"a": 5.526, "b": 6.024, "c": 9.703, "beta": 123.8}, "sites": [["Tl", "2a", 0, 0, 0], ["Bi", "4e", 0.2296, 0.0444, 0.7406], ["Fe", "2d", 0.5, 0, 0.5], ["O", "4e", 0.1382, 0.1661, 0.4556], ["O", "4e", 0.2698, 0.7082, 0.4326], ["O", "4e", 0.3931, 0.0518, 0.2655]], "relaxed_in": "r²SCAN+U (U = 2.5 eV on Fe)", "before_relaxation": {"source": "a calculated one from the Alexandria database", "space_group": "P2_1/c", "cell": {"a": 5.587, "b": 6.131, "c": 9.859, "beta": 123.98}, "sites": [["Tl", "2a", 0, 0, 0], ["Bi", "4e", 0.2162, 0.0554, 0.7259], ["Fe", "2d", 0.5, 0, 0.5], ["O", "4e", 0.1517, 0.1628, 0.4712], ["O", "4e", 0.2318, 0.7253, 0.4178], ["O", "4e", 0.3856, 0.0644, 0.2675]]}}, "values": {"formation_energy_eV_per_atom": -1.272, "energy_above_hull_meV_per_atom": 58, "band_gap_eV": 1.61, "gap_is_direct": false, "least_direct_gap_eV": 1.65, "density_g_per_cm3": 9.58, "volume_Å3_per_atom": 13.42, "magnetic_order": "antiferromagnetic", "kind_of_order_is_decided_in_this_method": true, "net_moment_μB_per_formula_unit": 0.0, "formation_energy_with_spin_orbit_eV_per_atom": -1.169, "band_gap_with_spin_orbit_eV": 1.57, "dimensions_of_bonding": 3, "is_polar": false, "nearest_neighbours_Å": {"Fe–O": 2.03, "Bi–O": 2.2, "Tl–O": 2.28}, "neighbours": {"Tl": "6 O (2 at 2.28, 2 at 2.29 and 2 at 2.30 Å) [TlO₆ octahedron, angles 83 to 97°]", "Bi": "8 O at 2.20 to 2.99 Å [1 more O at 3.46 Å]", "Fe": "6 O (2 at 2.03, 2 at 2.05 and 2 at 2.06 Å) [FeO₆ octahedron]", "O1": "1 Fe at 2.06 Å, 3 Bi (1 at 2.25, 1 at 2.62 and 1 at 2.97 Å) and 1 Tl at 2.28 Å", "O2": "1 Fe at 2.05 Å, 1 Tl at 2.30 Å and 3 Bi (1 at 2.32, 1 at 2.74 and 1 at 2.99 Å)", "O3": "1 Fe at 2.03 Å, 2 Bi at 2.20 and 2.56 Å and 1 Tl at 2.29 Å"}, "shortest_distances_of_other_pairs_Å": {"Tl–Bi": 3.36, "Bi–Fe": 3.36, "Bi–Bi": 3.92}, "lowest_mixture_of_other_formulas": [{"formula": "Bi2O3", "space_group": "P2_1/c", "share_of_atoms": 0.5, "formation_energy_eV_per_atom": -1.373, "structure_is_from": "the Materials Project"}, {"formula": "Fe2O3", "space_group": "R-3c", "share_of_atoms": 0.25, "formation_energy_eV_per_atom": -1.703, "structure_is_from": "the Materials Project"}, {"formula": "Tl2O3", "space_group": "Ia-3", "share_of_atoms": 0.25, "formation_energy_eV_per_atom": -0.872, "structure_is_from": "the Materials Project"}], "energy_above_that_mixture_meV_per_atom": 58}, "notes_on_the_results": {"notes": ["Through its 6 O, Tl shares faces with 2 Bi, edges with 4 Bi, and corners with 2 Bi and 6 Fe. Through its 8 O, Bi shares faces with 1 Tl and 1 Fe, edges with 2 Tl, 4 Bi and 2 Fe, and corners with 1 Tl, 6 Bi and 1 Fe. Through its 6 O, Fe shares faces with 2 Bi, edges with 4 Bi, and corners with 6 Tl and 2 Bi.", "The formation energy is relative to hcp Tl, rhombohedral Bi, Fe's fitted energy and O₂'s fitted energy.", "Occupations of the d shells' natural orbitals, out of 1 for each spin, with U = 2.5 eV on Fe: Fe, majority 1.00 × 3, 0.99, 0.98 and minority 0.26, 0.25, 0.10, 0.09 × 2."]}, "run_times": {"relaxation_and_ground_state": ["The learned potential PET-OMat, first guess at the structure, which DFT may not use (20 atoms): 11 s on 4 vCPUs (AMD EPYC).", "r²SCAN+U single point, 6 runs (20 atoms): from 5 s (36 k-points, light settings) to 14 s (36 k-points, spin-polarised) on 4 vCPUs (AMD EPYC), summing to 52 s.", "r²SCAN+U single point, 9 runs (spin-polarised): from 5 s (20 atoms, 36 k-points, light settings) to 29 s (40 atoms, 90 k-points) on 16 vCPUs (AMD EPYC), summing to 91 s.", "r²SCAN+U relaxation, 2 runs (spin-polarised): 16 s (20 atoms, 72 k-points, 9 steps) and 18 s (40 atoms, 16 k-points, 5 steps) on 16 vCPUs (AMD EPYC).", "r²SCAN+U single point with band energies, 4 runs (40 atoms, spin-polarised): from 13 s (16 k-points, bands at 12 k-points) to 53 s (90 k-points, bands at 80 k-points) on 16 vCPUs (AMD EPYC), summing to 2.4 min.", "r²SCAN+U+SOC single point with band energies (40 atoms, 16 k-points, bands at 12 k-points): 62 s on 16 vCPUs (AMD EPYC).", "Together these used 92 vCPU-minutes."]}}